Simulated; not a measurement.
{"formula": "CaSbO2Br", "space_group": "P2_1/m", "property": "effective masses", "method": {"name": "r²SCAN without spin–orbit coupling or phonons, as the bare bands' conductivity masses, averaged over each edge's carriers at 300 K", "program": "The DFT code and BoltzTraP2 26.3.1", "known_error": "In our tests against HSE06 with spin–orbit coupling, r²SCAN's mean masses were 8% off for the electrons of 12 semiconductors and 13% off for the holes of nine, which were mostly too light."}, "notes": ["A carrier's mass is the harmonic mean over directions.", "The distance to the next band is the least at one k-point, among the states within 0.1 eV of the edge.", "Spin–orbit coupling on its heavy atoms can change the masses markedly.", "Coordinates of k are in the reciprocal axes of the conventional cell.", "The remaining notes are on the crystal's structure and ground state.", "The gap in r²SCAN is typically 20 to 30% too narrow, by our tests."], "structure": {"cell": {"a": 6.775, "b": 4.053, "c": 7.637, "beta": 104.5}, "sites": [["Ca", "2e", 0.1733, 0.25, 0.4249], ["Sb", "2e", 0.1553, 0.25, 0.9077], ["O", "2e", 0.9698, 0.25, 0.0895], ["O", "2e", 0.9902, 0.25, 0.6554], ["Br", "2e", 0.5645, 0.25, 0.3152]], "relaxed_in": "r²SCAN", "starting_structure": "a calculated one, made by putting other elements into a structure from the Materials Project or the Crystallography Open Database and relaxing it with the learned potential PET-OMat"}, "values": {"electron_mass_mₑ": 1.0, "electron_masses_by_direction_mₑ": {"along b": 0.56, "at 3° from [10−1]": 0.88, "at 5° from [101]": 11}, "electron_density_of_states_mass_mₑ": 3.0, "effective_density_of_conduction_states_at_300_K_per_cm3": 1.3e+20, "conduction_bottom_at": "near k = (0.5, 0.38, −0.5)", "distance_to_the_next_conduction_band_eV": 0.34, "hole_mass_mₑ": 1.1, "hole_masses_by_direction_mₑ": {"at 11° from [10−1]": 0.77, "along b": 1.2, "at 19° from [101]": 1.6}, "hole_density_of_states_mass_mₑ": 1.7, "effective_density_of_valence_states_at_300_K_per_cm3": 5.6e+19, "valence_top_at": "near k = (0.26, 0, 0.31)", "distance_to_the_next_valence_band_eV": 0.67}, "ground_state": {"method": "r²SCAN", "program": "dft", "energy_above_hull_meV_per_atom": 0, "magnetic_order": "none"}, "run_times": {"this_property": ["r²SCAN single point with band energies, 3 runs (10 atoms, 48 k-points): from 8 s (bands at 1 k-point) to 22 s (bands at 78 k-points) on 4 vCPUs (Intel Xeon), summing to 47 s.", "r²SCAN single point with band energies, 4 runs (10 atoms, 48 k-points): from 5 s (bands at 248 k-points) to 11 s (bands at 281 k-points) on 16 vCPUs, summing to 28 s.", "BoltzTraP2, band interpolation and Boltzmann transport (10 atoms, 3 bands, 599 irreducible k-points): 35 s on 4 vCPUs (AMD EPYC).", "Together these used 13 vCPU-minutes."]}}